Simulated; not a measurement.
{"formula": "Na2PdCl6", "space_group": "P2_1/c", "property": "orbital make-up of the electronic states", "method": {"name": "r²SCAN, with Löwdin's projections of the states", "program": "our DFT code", "known_error": "In our tests on 61 crystals, our DFT code and VASP agreed within 0.05 eV on a centre and 1 point on a share nine times in ten, but another choice of orbitals often changes a share by 10 to 60% of itself, and typically moves a centre by 0.1 eV, or by 0.3 for an early metal's d and 0.7 for a metal's p."}, "notes": ["Our DFT code projects the states on free atoms' orbitals, made orthogonal by Löwdin's method, and our own script averages over energy, so counts and shares are approximate.", "A shell's centre is the mean energy of the middle 80% of its filled states, over all its element's atoms, and its marks are the means around their 10% and 90% points. Its count includes its share of the bonds, so a formally empty shell has one too.", "Energies are from the valence-band top, and states are counted down to −12 eV, or −17 for Cl 3p. A shell may have gaps between its marks, so its centre is a mean and needn't be a level. Weight in a distant band can pull a mark far out, and the centre too.", "The shares of the highest filled and the lowest empty state are means over any states that are degenerate with them. Those within 0.3 eV can differ, since a flatter band nearby can outweigh that state.", "The rest of the states lies in shells that aren't named, such as most elements' outer s, or in no orbital, as between the atoms. Most metals' empty p shells aren't projected on, so their neighbours' counts and shares take in part of that weight.", "The remaining notes are on the crystal's structure and ground state.", "In our tests on compounds of Rh, Ir, Pd, Pt or Au with oxygen or a halogen, the gap in r²SCAN was typically 30 to 50% narrower than HSE06's, which may itself be too wide."], "values": {"filled_shells": {"Pd 4d": {"electrons_per_atom": 8.2, "centre_eV": -3.29, "lower_mark_eV": -4.4, "upper_mark_eV": -0.5}, "Cl 3p": {"electrons_per_atom": 5.4, "centre_eV": -1.37, "lower_mark_eV": -3.8, "upper_mark_eV": -0.2}}, "shares_within_0.3_eV_of_the_valence_band_top_percent": {"Cl 3p": 91, "Pd 4d": 8, "the rest": 1}, "shares_within_0.3_eV_of_the_conduction_band_bottom_percent": {"Cl 3p": 61, "Pd 4d": 34, "the rest": 4}, "shares_of_the_highest_filled_state_percent": {"Cl 3p": 97, "Pd 4d": 3}, "shares_of_the_lowest_empty_state_percent": {"Cl 3p": 59, "Pd 4d": 36, "the rest": 5}}, "structure": {"cell": {"a": 6.515, "b": 6.824, "c": 11.304, "beta": 124.05}, "sites": [["Na", "4e", 0.2872, 0.0885, 0.7593], ["Pd", "2a", 0, 0, 0], ["Cl", "4e", 0.13, 0.0202, 0.2383], ["Cl", "4e", 0.2277, 0.7119, 0.0497], ["Cl", "4e", 0.343, 0.1854, 0.0533]], "relaxed_in": "r²SCAN", "starting_structure": "a calculated one from the Alexandria database"}, "ground_state": {"method": "r²SCAN", "program": "our DFT code", "energy_above_hull_meV_per_atom": 0, "magnetic_order": "none"}, "run_times": {"this_property": ["Our DFT code, r²SCAN single point with density of states (18 atoms, 48 k-points, 432-point k-mesh for the density of states): 74 s on 16 vCPUs (Intel Xeon)."]}}